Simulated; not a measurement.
{"formula": "Zr3Pd4Bi2Sb2", "space_group": "I-42m", "property": "surface energy and band edges", "of": {"face": "(1 0 1)", "terminations": ["Bi, with Pd at 0.73 Å beneath it as cut", "Pd, with ZrSb at 0.66 Å beneath it as cut"]}, "method": {"name": "r²SCAN on a slab, with HSE06 for the band edges that are marked so", "program": "dft", "known_error": "In our tests on ten faces, ionisation energies were on average 0.4 eV off in HSE06 and 0.8 in r²SCAN, and up to 1.1 and 1.7 too low (MgO), and seven faces' affinities 0.3 and 0.4 eV off on average, and up to 0.9 and 1.2; the surface energy is untested."}, "notes": ["The band edges given are the crystal's own.", "The surface stress is rough: in our test on one face of a metal, it went from 0.8 to 1.9 N/m with the mesh and the thickness.", "The slab's two sides differ, so its energy and stress are their means, and any pair of numbers is in the order of the terminations.", "The slab is bare and stoichiometric. A learned potential (PET-OMat) chose its cut and starting positions, from which r²SCAN relaxed it, with its middle held. A reconstruction may have been missed.", "The remaining notes are on the crystal's structure and ground state.", "Without spin–orbit coupling, the gap in r²SCAN of a compound of Pb, Bi or Po can be far wider than the real one, as it is in PbTe and Bi₂Te₃."], "caution": "Some of these results are doubtful; see the notes after them.", "values": {"mean_surface_energy_J_per_m2": 1.27, "ionisation_energy_eV": [4.52, 4.2], "electron_affinity_eV": [4.02, 3.69], "ionisation_energy_hse06_eV": [4.56, 4.26], "electron_affinity_hse06_eV": [3.97, 3.67], "work_function_eV": [4.3, 3.97], "mean_tensile_surface_stress_averaged_over_directions_N_per_m": 1.1, "outer_atoms_move_out_from_slab_middle_A": [{"Bi": -0.11}, {"Pd": -0.14}]}, "structure": {"cell": {"a": 6.389, "c": 12.739}, "sites": [["Zr", "2a", 0, 0, 0], ["Zr", "4d", 0, 0.5, 0.25], ["Pd", "8i", 0.2383, 0.2383, 0.1331], ["Bi", "4c", 0, 0.5, 0], ["Sb", "4e", 0, 0, 0.2604]], "relaxed_in": "r²SCAN", "starting_structure": "a calculated one from the Open Quantum Materials Database", "slab": {"atoms": 33, "thickness_A": 17.1, "surface_cell": {"a": 6.39, "b": 7.81, "gamma": 114.1}}}, "ground_state": {"method": "r²SCAN", "program": "dft", "energy_above_hull_meV_per_atom": 0, "magnetic_order": "none"}, "notes_on_the_results": {"notes": ["The slab has no gap, because its faces have states of their own or charge passes between them. Moments or a larger reconstruction could open a gap and lower the energy.", "HSE06 was run on a mesh that is coarse for a slab with no gap, so its band edges are less sure.", "The cut breaks 4.4 Pd–Bi (2.83 Å), 4.4 Pd–Sb (2.73 Å), 4.4 Zr–Bi (3.18 to 3.19 Å), 4.4 Zr–Pd (2.71 Å) and 4.4 Zr–Sb (3.20 Å) bonds per nm², for the two new faces together.", "The values leave out spin–orbit coupling, which takes the crystal's gap from 0.50 to 0.49 eV, and can move both band edges.", "Another cut of this face gives 1.28 J/m²."]}, "run_times": {"this_property": ["The learned potential PET-OMat, first guess at the structure, which DFT may not use (11 atoms): 5 s on 4 vCPUs (AMD EPYC).", "The learned potential PET-OMat, screening and relaxations of candidate slabs, 3 runs (at most 128 atoms): from 70 s (1 face) to 4.9 min (12 faces) on 16 vCPUs (AMD EPYC), summing to 7.6 min.", "r²SCAN relaxation in a fixed cell, 11 runs (cell with vacuum): from 27 s (22 atoms, 30 k-points, 2 steps) to 3.7 min (66 atoms, 18 k-points, 4 steps) on 16 vCPUs, summing to 14 min.", "r²SCAN single point, 22 runs: from 14 s (11 atoms, 165 k-points) to 3.9 min (66 atoms, 45 k-points, cell with vacuum) on 16 vCPUs, summing to 24 min.", "r²SCAN single point, 3 runs: from 40 s (11 atoms, 150 k-points) to 61 s (44 atoms, 6 k-points, cell with vacuum) on 4 vCPUs (Intel Xeon), summing to 2.5 min.", "r²SCAN single point with band energies, 2 runs (66 atoms, bands at 14 k-points, cell with vacuum): 97 s (15 k-points) and 3.8 min (36 k-points) on 16 vCPUs (AMD EPYC).", "r²SCAN single point with band energies (11 atoms, 75 k-points, bands at 1 k-point): 12 s on 4 vCPUs (Intel Xeon).", "HSE06 single point with band energies (11 atoms, 75 k-points, bands at 6 k-points): 46 s on 16 vCPUs (AMD EPYC).", "HSE06 single point, 4 runs (cell with vacuum): from 93 s (22 atoms, 12 k-points) to 7.6 min (44 atoms, 8 k-points) on 16 vCPUs (AMD EPYC), summing to 18 min.", "Together these used 19 vCPU-hours.", "These runs were for 6 cuts of its faces together."]}}